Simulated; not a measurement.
{"title": "First ligand exchange, on hydroxylated monoclinic HfO₂(-111), with 2.3 terminal OH and 2.3 bridging OH per nm²: ZnEt₂ binds at O–H and loses Et as C₂H₆", "sort": "first ligand exchange", "process": "Steps of this sort occur in a precursor's half-cycle of atomic layer deposition. These molecules and this surface are one of many combinations that were calculated for comparison, and need not be a working process.", "equation": "O–H* + ZnEt₂ → O–ZnEt* + C₂H₆", "notation": "A star marks what is bound to the surface. Et is ethyl.", "surface": "hydroxylated monoclinic HfO₂(-111), with 2.3 terminal OH and 2.3 bridging OH per nm²", "molecules": ["ZnEt₂, diethylzinc (DEZ)", "C₂H₆, ethane"], "series": [{"series": "on several surfaces: ZnEt₂ binds at X–H and loses Et as C₂H₆", "what_changes": "the surface", "here": "hydroxylated monoclinic HfO₂(-111), with 2.3 terminal OH and 2.3 bridging OH per nm²"}, {"series": "on hydroxylated monoclinic HfO₂(-111), with 2.3 terminal OH and 2.3 bridging OH per nm²: ZnL₂ binds at O–H and loses L as HL", "what_changes": "the ligand L", "here": "Et"}, {"series": "on hydroxylated monoclinic HfO₂(-111), with 2.3 terminal OH and 2.3 bridging OH per nm²: ZnEt₂ loses one Et after another, the first as it arrives from the gas", "what_changes": "the number of ligands already lost", "here": 0}], "method": {"slab": "The slab was cut from the bulk crystal, with 3 trilayers, of which the lowest is held. Water was split on it, at places that were sought with the learned potential PET-MAD and ranked in r²SCAN+rVV10. Its back has the same ending, which is held too. The cell has r²SCAN+rVV10's own lattice constants. A terminal OH can lean over to bridge two Hf at almost no change of energy, so an adsorbate can move it. On the like face of ZrO₂ every OH is bridging. For this record DFT relaxed all but the 45 held atoms of the slab's 126 (Hf₃₆H₁₂O₇₈), in a periodic cell of 11.87 by 12.09 Å at 114° (1.31 nm²) that is 27.5 Å high.", "dft": "Plane-wave PAW DFT in our DFT code, with a cutoff of 540 eV (around which the plane waves fade out), the Γ point alone, Gaussian smearing of 0.01 eV and a dipole correction. Each gas is one molecule in a box, at the same cutoff. Structures were converged on r²SCAN+rVV10's own forces, to 0.03 eV/Å unless a doubt says otherwise, by our optimiser, in which a learned potential only chooses the next point. Each energy is then a single point with a search for lower electronic states, magnetic ones included. The values in HSE06-D3(BJ), rev-vdW-DF2, RPBE and ωB97M-V are such single points on r²SCAN+rVV10's structures, and not those methods' own minima or saddles. RPBE has no dispersion term, so can put a state that dispersion binds, as it does a large adsorbed molecule, far too high.", "search": "Paths were searched with the potential PET-MAD (PET-MAD-S 1.6, learned from r²SCAN without spin), with D3(BJ) added. From 26 choices of reacting atoms it relaxed 224 poses with the bonds half made, tried to climb from 32 of them to saddles, and drove the bonds from 20 other starts, and found 45 paths, repeats included. The choices were of these sorts: at an OH bonded to one Hf, with that group's own hydrogen; at an OH bonded to two Hf, with that group's own hydrogen; at an OH bonded to two Hf, with the proton of a neighbour, an OH bonded to one Hf; at an OH bonded to one Hf, with the proton of a neighbour, an OH bonded to two Hf; at an O atom bonded to three Hf, with the proton of a neighbour, an OH bonded to two Hf; at an O atom bonded to three Hf, with the proton of a neighbour, an OH bonded to one Hf; at an OH bonded to one Hf, with that group's own hydrogen, from a start that also touches an O atom bonded to three Hf; at an OH bonded to two Hf, with that group's own hydrogen, from a start that also touches an OH bonded to one Hf; and 2 more. A second learned potential made 192 further searches for saddles and relaxed 200 poses of the adsorbed gas. 10 of the lowest paths were then tried in DFT. The record gives one that runs downhill from the gas if there is one, and otherwise the lowest, preferring those without side reactions. Each saddle has a negative curvature in DFT, and was followed down on both sides. A lower path, or another reaction altogether, may exist. Any barrier between the gas and the path's start wasn't searched for in DFT.", "zero_point_terms": "They are harmonic, from the vibrations of 18 atoms at and around the reacting bonds, with all the others held. Each is for r²SCAN+rVV10's own states, and needn't suit a method whose value is between others. None is given for a value whose free molecule isn't wholly among those atoms.", "warnings": "The optimiser's points go through the program's interface for dynamics, which can warn of a trajectory's energy whenever the search jumps to an unrelated structure. A real change of electronic state at a given structure shows against its single point, and is then listed as a doubt."}, "known_errors": ["This sort of step missed our check against measurements. Against 4 measured apparent activation energies, of silanes with silica's OH and of water with Al–CH₃, with zero-point terms added, r²SCAN+rVV10 was off by 0.27 eV on average (31% of their mean size), and too low in 2. On the same structures the error was 0.26 eV (30%) in HSE06-D3(BJ), 0.28 eV (33%) in rev-vdW-DF2, 0.48 eV (56%) in RPBE. Of 5 differences over 0.3 eV between those cases, r²SCAN+rVV10 had the right sign in 3, and was off by 0.45 eV (55%) on average. One reference was measured in supercritical CO₂, and one is our slope through two measured rates. No barrier of a metal precursor, or on a nitride, was checked. As a rough test of energies, one molecule's ligand exchanges in r²SCAN+rVV10 released this share of a whole cycle's measured heat, which includes the film's condensation: 72% for Al₂O₃.", "In 97 random steps of this kind, searched with one potential, a second search with twice the tries found a path more than 0.1 eV lower, or one with no barrier, in 16, where barriers averaged 0.9 eV. Three slower ones hadn't ended, and neither search can find a mechanism that wasn't among its routes.", "On our structures, mostly of non-metals, VASP's single points repeated 133 of r²SCAN+rVV10's barriers to 0.008 eV on average (1% of their mean size), and 159 reaction energies to 0.012 eV (1%). A finer k-mesh moved such values by under 0.01 eV on average (under 1%), and by 0.17 eV at most.", "Energies are electronic ones, extrapolated to no smearing, with no zero-point, thermal or entropy terms and no spin–orbit coupling. They hold for this slab and coverage, and the slab's size wasn't varied for this case."], "doubts": ["Some of these results are doubtful; see the notes after them."], "reacting_bonds": {"site_and_mechanism": "at an OH bonded to one Hf, with the proton of a neighbour, an OH bonded to two Hf", "bonds_to_form": ["H118–C136", "Zn127–O121"], "bonds_to_break": ["O115–H118", "Zn127–C136"], "pairs_that_the_search_drew_together": ["H124–O115"], "bonds_free_to_break_or_stay": ["O121–H124"]}, "outcome": "One saddle was found on the path.", "values": [{"quantity": "barrier", "definition": "The energy of the saddle less that of the adsorbed complex. The path itself starts 0.71 eV above the latter, and no barrier between those two was calculated.", "eV": {"r²SCAN+rVV10": 1.03, "HSE06-D3(BJ)": 1.05, "rev-vdW-DF2": 0.85, "RPBE": 0.65, "ωB97M-V": 1.18}, "agreement": "The slab's 4 methods with dispersion span 0.33 eV, or 32% of r²SCAN+rVV10's value.", "zero_point_term_to_add_eV": {"r²SCAN+rVV10": -0.11}}, {"quantity": "saddle's energy from the gas", "definition": "The energy of the saddle less that of the reactants apart. It's negative where the saddle lies below the gas's level.", "eV": {"r²SCAN+rVV10": -0.57, "HSE06-D3(BJ)": -0.57, "rev-vdW-DF2": -0.18, "RPBE": 1.17, "ωB97M-V": -0.42}, "agreement": "The slab's 4 methods with dispersion agree on the sign, and span 0.39 eV, or 68% of r²SCAN+rVV10's value. RPBE, without dispersion, has the opposite sign to r²SCAN+rVV10."}, {"quantity": "reverse barrier", "definition": "The energy of the saddle less that of the path's end.", "eV": {"r²SCAN+rVV10": 1.32, "HSE06-D3(BJ)": 1.35, "rev-vdW-DF2": 1.37, "RPBE": 1.52, "ωB97M-V": 1.4}, "agreement": "The slab's 4 methods with dispersion span 0.08 eV, or 6% of r²SCAN+rVV10's value.", "zero_point_term_to_add_eV": {"r²SCAN+rVV10": -0.15}}, {"quantity": "largest rise", "definition": "Each method's own largest rise from one state to a later one, between the reactants and the products, among the states that it calculated. In r²SCAN+rVV10 it's from the adsorbed complex to the saddle.", "eV": {"r²SCAN+rVV10": 1.03, "HSE06-D3(BJ)": 1.05, "rev-vdW-DF2": 0.85, "RPBE": 1.17, "ωB97M-V": 1.18}, "agreement": "The slab's 4 methods with dispersion span 0.33 eV, or 32% of r²SCAN+rVV10's value.", "zero_point_term_to_add_eV": {"r²SCAN+rVV10": -0.11}}, {"quantity": "adsorption energy", "definition": "The energy of the adsorbed complex less that of the reactants apart. It's negative where the gas binds, before it reacts. Only places near the reacting sites were searched.", "eV": {"r²SCAN+rVV10": -1.6, "HSE06-D3(BJ)": -1.62, "rev-vdW-DF2": -1.03, "RPBE": 0.53, "ωB97M-V": -1.6}, "agreement": "The slab's 4 methods with dispersion agree on the sign, and span 0.59 eV, or 37% of r²SCAN+rVV10's value. RPBE, without dispersion, has the opposite sign to r²SCAN+rVV10."}, {"quantity": "reaction energy", "definition": "The energy of the products apart less that of the reactants apart. It's negative where the step releases energy. The surface after was relaxed from this path's end, and may not be in its lowest form.", "eV": {"r²SCAN+rVV10": -1.5, "HSE06-D3(BJ)": -1.5, "rev-vdW-DF2": -1.26, "RPBE": -0.64, "ωB97M-V": -1.4}, "agreement": "The slab's 4 methods with dispersion agree on the sign, and span 0.24 eV, or 16% of r²SCAN+rVV10's value. RPBE, without dispersion, has the same sign as r²SCAN+rVV10."}, {"quantity": "reaction energy to the lowest product found", "definition": "The same equation's energy, to the lowest product of a separate search over sites and conformers, which a learned potential proposed and DFT relaxed. No path to that product was calculated. This case's series take this value. Its route or site, before it relaxed: at an OH bonded to two Hf, with that group's own hydrogen, from a start that also touches an O atom bonded to three Hf. In it O95 is bonded to Hf97, Hf108 and Hf101; O115 is bonded to Zn127, Hf108 and Hf92; Zn127 is bonded to O115, C129 and O121.", "eV": {"r²SCAN+rVV10": -1.83, "HSE06-D3(BJ)": -1.83, "rev-vdW-DF2": -1.53, "RPBE": -0.92, "ωB97M-V": -1.81}, "agreement": "The slab's 4 methods with dispersion agree on the sign, and span 0.30 eV, or 16% of r²SCAN+rVV10's value. RPBE, without dispersion, has the same sign as r²SCAN+rVV10."}, {"quantity": "reaction energy before anything leaves", "definition": "The energy of the path's end less that of the reactants apart.", "eV": {"r²SCAN+rVV10": -1.9, "HSE06-D3(BJ)": -1.92, "rev-vdW-DF2": -1.56, "RPBE": -0.34, "ωB97M-V": -1.81}, "agreement": "The slab's 4 methods with dispersion agree on the sign, and span 0.36 eV, or 19% of r²SCAN+rVV10's value. RPBE, without dispersion, has the same sign as r²SCAN+rVV10."}, {"quantity": "desorption energy of what leaves", "definition": "The energy of the products apart less that of the path's end. It includes the surface's relaxation afterwards, and no barrier to it was searched for.", "eV": {"r²SCAN+rVV10": 0.4, "HSE06-D3(BJ)": 0.42, "rev-vdW-DF2": 0.3, "RPBE": -0.29, "ωB97M-V": 0.41}, "agreement": "The slab's 4 methods with dispersion agree on the sign, and span 0.12 eV, or 30% of r²SCAN+rVV10's value. RPBE, without dispersion, has the opposite sign to r²SCAN+rVV10.", "zero_point_term_to_add_eV": {"r²SCAN+rVV10": -0.04}}], "rate_constants": {"about": "log₁₀ of rates in s⁻¹ over one saddle at one site, by harmonic transition-state theory. Each takes its method's energies, and r²SCAN+rVV10's quantum vibrations of the atoms that the zero-point terms cover, with those under 50 cm⁻¹ raised to that. The spread is that of the methods with dispersion. It isn't the whole error, since tunnelling, other paths, anharmonic motion and the other atoms' entropy are left out. None is given where a barrier is too low for the theory, or from a molecule that the method binds by under 3kT. They haven't been checked against measurements, and aren't rates of growth or etching.", "tables": [{"of": "From the adsorbed complex over the saddle. The molecule can desorb instead, so this doesn't rank gases by how readily they react.", "rates": [{"celsius": 100, "log10_per_second": {"r²SCAN+rVV10": 0.6, "HSE06-D3(BJ)": 0.3, "rev-vdW-DF2": 3.0, "RPBE": null, "ωB97M-V": -1.4}, "spread_in_decades": 4.4}, {"celsius": 200, "log10_per_second": {"r²SCAN+rVV10": 3.3, "HSE06-D3(BJ)": 3.0, "rev-vdW-DF2": 5.1, "RPBE": null, "ωB97M-V": 1.6}, "spread_in_decades": 3.5}, {"celsius": 300, "log10_per_second": {"r²SCAN+rVV10": 5.0, "HSE06-D3(BJ)": 4.8, "rev-vdW-DF2": 6.6, "RPBE": null, "ωB97M-V": 3.7}, "spread_in_decades": 2.9}, {"celsius": 400, "log10_per_second": {"r²SCAN+rVV10": 6.2, "HSE06-D3(BJ)": 6.0, "rev-vdW-DF2": 7.5, "RPBE": null, "ωB97M-V": 5.1}, "spread_in_decades": 2.4}]}, {"of": "Backwards from the path's end over the saddle. The molecule can desorb instead, so this doesn't rank gases by how readily they react.", "rates": [{"celsius": 100, "log10_per_second": {"r²SCAN+rVV10": -3.7, "HSE06-D3(BJ)": -4.1, "rev-vdW-DF2": -4.4, "RPBE": null, "ωB97M-V": -4.7}, "spread_in_decades": 1.0}, {"celsius": 200, "log10_per_second": {"r²SCAN+rVV10": -0.3, "HSE06-D3(BJ)": -0.7, "rev-vdW-DF2": -0.9, "RPBE": null, "ωB97M-V": -1.1}, "spread_in_decades": 0.8}, {"celsius": 300, "log10_per_second": {"r²SCAN+rVV10": 1.9, "HSE06-D3(BJ)": 1.6, "rev-vdW-DF2": 1.4, "RPBE": null, "ωB97M-V": 1.2}, "spread_in_decades": 0.7}, {"celsius": 400, "log10_per_second": {"r²SCAN+rVV10": 3.4, "HSE06-D3(BJ)": 3.2, "rev-vdW-DF2": 3.1, "RPBE": null, "ωB97M-V": 2.9}, "spread_in_decades": 0.5}]}]}, "states": {"about": "All of these are r²SCAN+rVV10's, unless a key names another method. An atom's number is its place in the cell, and a bonded neighbour is any atom within about 1.3 times the sum of the covalent radii, which at a saddle can be a mere contact. Energies count from the surface before the step, with any arriving gas far away. An imaginary wavenumber is from DFT's curvature along a direction that the optimiser's model gave, so its size is a lower limit. Stiff vibrations are the harmonic ones above 1300 cm⁻¹, of the atoms around the reacting bonds alone. A slab's gap and edges are those of the whole thin slab at its k-points, surface states and underside included, so they aren't the material's own. Where a molecule has no bound empty level, its LUMO is a state of its box. The dipole is the whole cell's, and is positive where its positive end is on top.", "in_order": [{"state": "the surface before the step", "is": "a minimum", "lengths_Å": {"O115–H118": 0.99, "H124–O115": 3.28, "O121–H124": 0.96}, "stiff_vibrations_per_cm": [3170, 3842], "bonded_neighbours_Å": {"O115": "H118 0.99, Hf108 2.12, Hf92 2.17", "H118": "O115 0.99", "O121": "H124 0.96, Hf97 2.03", "H124": "O121 0.96"}, "bader_charges_e": {"O115": -1.32, "H118": 0.63, "O121": -1.25, "H124": 0.57}, "gap_eV": {"r²SCAN+rVV10": 4.86, "HSE06-D3(BJ)": 5.98}, "band_edges_from_the_vacuum_eV": {"r²SCAN+rVV10": {"highest_filled": -7.01, "lowest_empty": -2.15}, "HSE06-D3(BJ)": {"highest_filled": -7.74, "lowest_empty": -1.76}}, "dipole_e_Å": 0.01}, {"state": "the arriving gas", "is": "a molecule of ZnC₄H₁₀", "lengths_Å": {"Zn127–C136": 1.93}, "bonded_neighbours_Å": {"Zn127": "C136 1.93, C129 1.93", "C136": "H140 1.10, H141 1.10, C135 1.53, Zn127 1.93"}, "bader_charges_e": {"Zn127": 0.78, "C136": -0.31}, "homo_lumo_gap_eV": {"r²SCAN+rVV10": 5.15, "HSE06-D3(BJ)": 5.59}}, {"state": "the adsorbed complex", "is": "a minimum off the path, the lowest that was found with the gas whole, which may lie at another site", "energy_eV": -1.6, "lengths_Å": {"Zn127–C136": 2.07, "Zn127–O110": 2.05, "Zn127–Hf108": 3.0}, "bonded_neighbours_Å": {"Hf108": "O95 2.03, O82 2.09, O115 2.16, O87 2.17, O110 2.20, O113 2.21, H140 2.29, C136 2.60", "O110": "Zn127 2.05, Hf102 2.12, Hf99 2.18, Hf108 2.20", "Zn127": "C129 1.99, C136 2.07, O110 2.05, O123 2.14", "C136": "H141 1.10, H140 1.11, C135 1.53, Zn127 2.07, Hf108 2.60"}, "bader_charges_e": {"Hf108": 2.69, "O110": -1.37, "Zn127": 1.0, "C136": -0.44, "sum over the atoms from the gas": 0.05}, "gap_eV": {"r²SCAN+rVV10": 3.72, "HSE06-D3(BJ)": 4.64}, "dipole_e_Å": 0.15, "other_bonds_since_the_reactants": "Hf108–C136, Hf108–H140, O110–Zn127 and O123–Zn127 formed"}, {"state": "the path's start", "is": "a minimum", "energy_eV": -0.89, "lengths_Å": {"H118–C136": 2.01, "Zn127–O121": 2.1, "O115–H118": 0.98, "Zn127–C136": 1.99, "H124–O115": 2.87, "O121–H124": 0.96}, "other_bonds_since_the_reactants": "Hf100–C129 and Hf100–H134 formed"}, {"state": "the saddle", "is": "a saddle", "energy_eV": -0.57, "lengths_Å": {"H118–C136": 1.42, "Zn127–O121": 1.98, "O115–H118": 1.22, "Zn127–C136": 2.13, "H124–O115": 2.82, "O121–H124": 0.96}, "angles_deg": {"O115–H118–C136": 164, "Zn127–C136–H118": 66, "C136–Zn127–O121": 107, "H124–O121–Zn127": 108}, "imaginary_wavenumber_per_cm": 1070, "bonded_neighbours_Å": {"O115": "H118 1.22, Hf108 2.06, Hf92 2.09", "H118": "O115 1.22", "O121": "H124 0.96, Zn127 1.98, Hf97 2.12", "H124": "O121 0.96", "Zn127": "C129 1.97, C136 2.13, O121 1.98, Hf100 3.13", "C136": "H140 1.10, H141 1.10, C135 1.53, Zn127 2.13"}, "bader_charges_e": {"O115": -1.3, "H118": 0.46, "O121": -1.24, "H124": 0.56, "Zn127": 1.02, "C136": -0.38}, "gap_eV": {"r²SCAN+rVV10": 3.9, "HSE06-D3(BJ)": 4.82}, "dipole_e_Å": 0.22, "other_bonds_since_the_reactants": "Hf100–Zn127 and Hf100–H134 formed"}, {"state": "the path's end", "is": "a minimum", "energy_eV": -1.9, "lengths_Å": {"H118–C136": 1.09, "Zn127–O121": 1.88, "O115–H118": 2.8, "Zn127–C136": 4.15, "H124–O115": 1.79, "O121–H124": 0.99}, "bonded_neighbours_Å": {"O115": "Hf108 2.00, Hf92 2.02", "H118": "C136 1.09", "O121": "H124 0.99, Zn127 1.88, Hf97 2.14", "H124": "O121 0.99", "Zn127": "O121 1.88, O109 2.10, C129 1.93", "C136": "H141 1.09, H140 1.09, H118 1.09, C135 1.52"}, "bader_charges_e": {"O115": -1.29, "H118": 0.01, "O121": -1.29, "H124": 0.63, "Zn127": 0.98, "C136": 0.05}, "gap_eV": {"r²SCAN+rVV10": 4.34, "HSE06-D3(BJ)": 5.27}, "dipole_e_Å": 0.21, "other_bonds_since_the_reactants": "O109–Zn127 formed"}, {"state": "the surface after the step", "is": "a minimum", "lengths_Å": {"Zn127–O121": 1.88, "H124–O115": 1.81, "O121–H124": 0.99}, "stiff_vibrations_per_cm": [1444, 2978, 3044, 3325], "bonded_neighbours_Å": {"O115": "Hf108 2.00, Hf92 2.01", "O121": "H124 0.99, Zn127 1.88, Hf97 2.14", "H124": "O121 0.99", "Zn127": "O121 1.88, O109 2.10, C129 1.93"}, "bader_charges_e": {"O115": -1.28, "O121": -1.29, "H124": 0.63, "Zn127": 0.98}, "gap_eV": {"r²SCAN+rVV10": 4.29, "HSE06-D3(BJ)": 5.22}, "band_edges_from_the_vacuum_eV": {"r²SCAN+rVV10": {"highest_filled": -6.35, "lowest_empty": -2.06}, "HSE06-D3(BJ)": {"highest_filled": -6.9, "lowest_empty": -1.68}}, "dipole_e_Å": 0.11, "other_bonds_since_the_reactants": "O109–Zn127 formed"}, {"state": "the leaving gas", "is": "a molecule of C₂H₆", "lengths_Å": {"H118–C136": 1.09}, "bonded_neighbours_Å": {"H118": "C136 1.09", "C136": "H141 1.09, H140 1.09, H118 1.09, C135 1.52"}, "bader_charges_e": {"H118": -0.02, "C136": 0.06}, "homo_lumo_gap_eV": {"r²SCAN+rVV10": 8.37, "HSE06-D3(BJ)": 8.77}}]}, "structures": {"about": "Positions in Å of the reacting groups and the atoms that hold them, with the vacuum along +z. The slab is periodic in its plane, so two bonded atoms may be printed a cell apart. The minima and saddles are r²SCAN+rVV10's.", "the path's start": "Hf92 7.74 5.34 14.48; Hf97 8.28 9.30 14.79; Hf100 10.74 6.90 14.93; Hf108 5.00 7.15 15.03; O109 10.34 8.96 15.29; O115 6.62 6.29 16.06; H118 6.97 6.31 16.98; O121 8.23 8.82 16.82; H124 7.34 8.84 17.17; Zn127 9.08 7.07 17.59; C128 11.31 8.39 18.52; C129 11.07 7.15 17.64; H130 12.36 8.49 18.82; H131 11.04 9.30 17.98; H132 10.71 8.36 19.43; H133 11.31 6.24 18.21; H134 11.87 7.16 16.89; C135 7.91 4.55 18.64; C136 7.82 6.08 18.78; H137 8.95 4.22 18.63; H138 7.40 4.02 19.45; H139 7.46 4.20 17.70; H140 6.77 6.39 18.82; H141 8.21 6.37 19.76", "the saddle": "Hf92 7.70 5.36 14.51; Hf97 8.28 9.31 14.76; Hf100 10.76 6.89 14.89; Hf108 5.05 7.13 15.06; O109 10.32 8.95 15.35; O115 6.66 6.32 16.06; H118 7.18 6.36 17.17; O121 8.15 8.89 16.84; H124 7.23 8.88 17.10; Zn127 8.99 7.21 17.45; C128 11.56 8.04 18.54; C129 10.91 6.88 17.78; H130 12.58 7.78 18.87; H131 11.64 8.93 17.91; H132 10.99 8.31 19.43; H133 10.87 5.98 18.40; H134 11.63 6.56 17.01; C135 7.74 4.61 18.57; C136 7.52 6.12 18.53; H137 8.80 4.36 18.42; H138 7.43 4.15 19.51; H139 7.18 4.11 17.77; H140 6.48 6.36 18.77; H141 8.08 6.60 19.35", "the path's end": "Hf92 7.67 5.41 14.60; Hf97 8.22 9.30 14.74; Hf100 10.79 6.84 14.79; Hf108 5.06 7.11 15.08; O109 10.29 8.97 15.54; O115 6.66 6.39 16.04; H118 8.24 4.99 17.87; O121 8.01 8.64 16.77; H124 7.40 7.86 16.75; Zn127 9.72 8.13 17.38; C128 12.25 8.05 18.84; C129 11.11 7.17 18.32; H130 13.02 7.43 19.31; H131 12.72 8.61 18.03; H132 11.90 8.77 19.59; H133 10.64 6.60 19.13; H134 11.53 6.42 17.64; C135 9.91 3.62 18.12; C136 8.66 4.32 18.62; H137 10.66 4.34 17.78; H138 10.39 3.00 18.88; H139 9.66 2.92 17.31; H140 7.88 3.60 18.89; H141 8.88 4.92 19.51"}, "notes_on_the_results": {"doubts": ["The path's start lies 0.71 eV above the adsorbed complex. No path up to it was converged, so a higher saddle may lie there. Or a much easier way may start from that complex."]}, "run_times": ["search for the step's paths with the learned potential PET-MAD and D3(BJ) (141 atoms): 2,966 s on 16 vCPUs (Intel Xeon).", "first guesses at the step's saddles with the learned potential PET-MAD and D3(BJ) (141 atoms): 565 s on 16 vCPUs (AMD EPYC).", "searches for saddles and their ends with a learned potential, and not DFT, 3 runs (141 atoms): 42 to 265 s each on one shared H100.", "turning groups about their bonds, with no energies: 4 s on 4 vCPUs (AMD EPYC).", "relaxations with a learned potential, and not DFT, 2 runs (133 to 141 atoms): 55 to 58 s each on one shared H100.", "checks of the proposed structures with the learned potential PET-MAD and D3(BJ), 2 runs (141 atoms): 43 to 360 s each on 8 vCPUs (AMD EPYC, Intel Xeon).", "r²SCAN+rVV10 relaxation in our DFT code, with the learned potential PET-MAD choosing the steps, 10 runs (126 to 141 atoms): 44 to 100 s each on 16 vCPUs (AMD EPYC).", "r²SCAN+rVV10 single point in our DFT code, with a search for lower electronic states, 13 runs (126 to 141 atoms): 99 to 226 s each on 16 vCPUs (AMD EPYC, Intel Xeon).", "r²SCAN+rVV10 relaxation of a molecule in our DFT code, with the learned potential PET-MAD choosing the steps, 3 runs (8 to 15 atoms): 29 to 34 s each on 8 vCPUs (AMD EPYC).", "r²SCAN+rVV10 single point of a molecule in our DFT code, with a search for lower electronic states, 3 runs (8 to 15 atoms): 28 to 37 s each on 8 vCPUs (AMD EPYC).", "r²SCAN+rVV10 search for saddles and their ends in our DFT code, with the learned potential PET-MAD choosing the steps (141 atoms): 2,388 s on 16 vCPUs (AMD EPYC).", "search for the lowest product with the learned potential PET-MAD and D3(BJ) (141 atoms): 431 s on 16 vCPUs (Intel Xeon).", "rev-vdW-DF2 single point in our DFT code, with a search for lower electronic states, 2 runs (126 to 133 atoms): 54 to 108 s each on 16 vCPUs (AMD EPYC).", "RPBE single point in our DFT code, with a search for lower electronic states, 2 runs (126 to 133 atoms): 48 to 68 s each on 16 vCPUs (AMD EPYC).", "HSE06-D3(BJ) single point in our DFT code, with a search for lower electronic states, 2 runs (126 to 133 atoms): 24 to 28 s each on one H200.", "ωB97M-V single point in our DFT code, with a search for lower electronic states, 2 runs (126 to 133 atoms): 51 to 133 s each on one H200.", "rev-vdW-DF2 single point of a molecule in our DFT code, with a search for lower electronic states, 2 runs (8 to 15 atoms): 15 to 21 s each on 8 vCPUs (AMD EPYC).", "RPBE single point of a molecule in our DFT code, with a search for lower electronic states, 2 runs (8 to 15 atoms): 11 to 12 s each on 8 vCPUs (AMD EPYC, Intel Xeon).", "HSE06-D3(BJ) single point of a molecule in our DFT code, with a search for lower electronic states, 2 runs (8 to 15 atoms): 24 to 31 s each on 8 vCPUs (AMD EPYC, Intel Xeon).", "ωB97M-V single point of a molecule in our DFT code, with a search for lower electronic states, 2 runs (8 to 15 atoms): 67 to 85 s each on 8 vCPUs (AMD EPYC, Intel Xeon).", "rev-vdW-DF2 single points on 4 structures in our DFT code, with a search for lower electronic states (141 atoms): 327 s on 16 vCPUs (AMD EPYC).", "RPBE single points on 4 structures in our DFT code, with a search for lower electronic states (141 atoms): 268 s on 16 vCPUs (AMD EPYC).", "HSE06-D3(BJ) single points on 4 structures in our DFT code, with a search for lower electronic states (141 atoms): 91 s on one H200.", "ωB97M-V single points on 4 structures in our DFT code, with a search for lower electronic states (141 atoms): 215 s on one H100.", "r²SCAN+rVV10 force constants by finite differences in our DFT code, 5 runs (126 to 141 atoms): 693 to 1,897 s each on 16 vCPUs (AMD EPYC).", "r²SCAN+rVV10 force constants by finite differences in our DFT code, 2 runs (8 to 15 atoms): 152 to 362 s each on 8 vCPUs (AMD EPYC)."]}